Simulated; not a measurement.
{"formula": "Ag2SeO4", "space_group": "Fddd", "property": "electronic permittivity and Born charges", "method": {"name": "HSE06 perturbation theory, with the ions held, on the structure from r²SCAN", "program": "dft", "known_error": "In our tests of HSE06 on 19 crystals without moments, the electronic permittivity was typically 2% from the measured one, and at worst 35% too low."}, "notes": ["The indices and the reflectance, at normal incidence, hold well below the gap and above the vibrations, and the polarisability is by Clausius and Mossotti's relation. A single permittivity is a mean over directions, and the single index and the reflectance follow from the mean electronic permittivity. The principal indices are listed lowest first, and the birefringence is their spread.", "Tensors have x along a and y in the plane of a and b, and a Born tensor is that of the atom at its site's listed position, with a row for each direction of the field.", "The structure's stability wasn't tested in HSE06.", "The remaining notes are on the crystal's structure and ground state.", "r²SCAN puts Cu's and Ag's filled d levels too high, so such a compound's gap is typically 0.8 to 1.5 eV too narrow, and can close."], "caution": "Some of these results are doubtful; see the notes after them.", "structure": {"origin_choice": 2, "cell": {"a": 5.818, "b": 11.063, "c": 12.824}, "sites": [["Ag", "16f", 0.125, 0.427, 0.125], ["Se", "8a", 0.125, 0.125, 0.125], ["O", "32h", 0.0347, 0.2856, 0.4492]], "relaxed_in": "r²SCAN", "starting_structure": "a measured one from the Crystallography Open Database"}, "values": {"electronic_permittivity": 3.46, "refractive_index": 1.86, "principal_refractive_indices": [1.848, 1.857, 1.873], "birefringence": 0.024, "reflectance_below_the_gap": 0.09, "electronic_polarisability_Å3_per_formula_unit": 11.1, "electronic_permittivity_tensor": [[3.45, 0, 0], [0, 3.42, 0], [0, 0, 3.51]], "born_charges_e": [{"site": "Ag", "mean": 1.41, "tensor": [[1.32, 0, -0.04], [0, 1.35, 0], [-0.1, 0, 1.57]]}, {"site": "Se", "mean": 3.37, "tensor": [[3.15, 0, 0], [0, 3.76, 0], [0, 0, 3.19]]}, {"site": "O", "mean": -1.55, "tensor": [[-1.45, 0.43, -0.34], [0.44, -1.62, 0.16], [-0.4, 0.27, -1.58]]}]}, "ground_state": {"method": "r²SCAN", "program": "dft", "energy_above_hull_meV_per_atom": 0, "magnetic_order": "none"}, "notes_on_the_results": {"notes": ["Where the gap without exact exchange is narrow or closed, as it is here, HSE06's electronic permittivity can be far off.", "The remaining notes are on the crystal's structure and ground state.", "Its cell's b ends 6% longer than in the measured structure from which it began, which is beyond the usual error."]}, "run_times": {"this_property": ["HSE06 single point (14 atoms, 45 k-points): 24 s on 16 vCPUs (AMD EPYC).", "HSE06 DFPT permittivity and Born charges with their ground state (14 atoms, 45 k-points): 16 min on 16 vCPUs (AMD EPYC).", "Together these used 4.4 vCPU-hours."]}}